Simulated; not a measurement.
{"formula": "TaAl7", "space_group": "Fm-3m", "property": "Bader charges", "method": {"name": "r²SCAN, with Bader's analysis of the density", "program": "our DFT code", "known_error": "In our tests on over 100 crystals, our DFT code's and VASP's mean charges of an element differed by 0.01 e in the median, and by about 0.3 e at most, in perchlorates, where our DFT code's match a calculation with all the electrons."}, "notes": ["Sites are numbered by element in the order of the structure's list, and are given only where an element's atoms differ by 0.05 e or more.", "A Bader charge is not an oxidation state: in a salt it's usually smaller, and in an alloy it also counts how the atoms share the space.", "Our own script averages the atoms' charges, and gives any maximum of the density on a bond between two like atoms of a non-metal or metalloid to those atoms.", "Electrons between the atoms, as in an electride, count as an atom's unless the density has a maximum there.", "The values leave out spin–orbit coupling."], "values": {"mean_charges_e": {"Ta": -0.59, "Al": 0.08}, "charges_of_unlike_sites_e": {"Al1": -0.15, "Al2": 0.12}, "mean_basin_volumes_Å3": {"Ta": 21.9, "Al": 15.1}}, "structure": {"cell": {"a": 7.998}, "sites": [["Ta", "4a", 0, 0, 0], ["Al", "4b", 0.5, 0.5, 0.5], ["Al", "24d", 0, 0.25, 0.25]], "relaxed_in": "r²SCAN", "starting_structure": "a calculated one from the Alexandria database"}, "ground_state": {"method": "r²SCAN", "program": "our DFT code", "energy_above_hull_meV_per_atom": 124, "magnetic_order": "none"}, "run_times": {"this_property": ["Our DFT code, r²SCAN single point with Bader charges (8 atoms, 9×9×9 k-mesh): 26 s on 4 vCPUs (Intel Xeon)."]}}